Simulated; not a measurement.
{"formula": "Pd7Ga3", "space_group": "C2/m", "property": "vacancy", "of": {"defect": "Ga vacancy", "site": ["Ga", "4i", 0.1911, 0, 0.1641], "charge": 0}, "method": {"name": "r²SCAN supercell, relaxed in a fixed cell", "program": "dft", "known_error": "In 25 pure metals the vacancy's energy was 0.3 eV from the measured one on average and up to 1.1 eV off; no alloy or metallic compound was checked, and of magnetic compounds only two oxides, whose O vacancies were 0.3 and 0.9 eV too high."}, "notes": ["It is in a supercell of 60 atoms that repeats every 9.7 Å.", "In the compound the chemical potential of Ga is at most its element's, and wherever it is lower, the vacancy costs less by as much.", "An element's sites are numbered in the order in which the structure lists them."], "values": {"formation_energy_with_its_atom_put_in_its_element_eV": 2.47, "the_same_with_no_atom_moved_eV": 2.63, "element_as": "α-Ga (space group Cmce)", "change_of_net_moment_muB": 0.0}, "structure": {"cell": {"a": 13.609, "b": 4.073, "c": 5.474, "beta": 105.06}, "sites": [["Pd", "2a", 0, 0, 0], ["Pd", "4i", 0.206, 0, 0.6382], ["Pd", "4i", 0.3735, 0, 0.1121], ["Pd", "4i", 0.4185, 0, 0.643], ["Ga", "2c", 0, 0, 0.5], ["Ga", "4i", 0.1911, 0, 0.1641]], "relaxed_in": "r²SCAN", "starting_structure": "a calculated one from the Materials Project"}, "ground_state": {"method": "r²SCAN", "program": "dft", "energy_above_hull_meV_per_atom": 1, "magnetic_order": "none"}, "notes_on_the_results": {"notes": ["Of the sites that DFT relaxed, the cheapest is Ga2.", "Relaxing moves the nearest atoms: 10 Pd by between 0.10 Å inwards and 0.02 Å outwards.", "A learned potential (PET-OMat) gave DFT its first guesses, and found no other low minimum by pushing the atoms around this vacancy. Also relaxed: Ga1, 0.25 eV higher (its largest move is Ga's 0.10 Å). That comparison is only on the relaxation's coarser k-points."]}, "run_times": {"this_property": ["The learned potential PET-OMat, relaxations of a supercell with a vacancy (59 atoms, 2 defect positions): 35 s on 16 vCPUs (Intel Xeon).", "r²SCAN relaxation in a fixed cell, 3 runs (18 k-points): from 31 s (59 atoms, 3 steps) to 76 s (60 atoms, 4 steps) on 16 vCPUs (Intel Xeon), summing to 2.9 min.", "r²SCAN single point, 8 runs: from 26 s (59 atoms, 18 k-points, spin-polarised) to 4.6 min (59 atoms, 175 k-points) on 16 vCPUs, summing to 14 min.", "r²SCAN single point (10 atoms, 108 k-points): 41 s on 4 vCPUs (Intel Xeon).", "Together these used 4.6 vCPU-hours.", "Its runs, timed or not, include those on the perfect crystal, but not any shared ones behind its element's energy."]}}